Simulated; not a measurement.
{"formula": "YPoI", "space_group": "Pmmn", "property": "spin–orbit splittings at the band edges", "method": {"name": "r²SCAN with spin–orbit coupling", "program": "dft", "known_error": "In our tests on 11 semiconductors with no atom heavier than tellurium, r²SCAN's split-off energies were typically 5% under the measured ones (in Carrier and Wei, arXiv:cond-mat/0403409), while its gaps are usually too narrow, and its spin splittings have had only one test against measurement (Sakano et al., arXiv:1205.3005)."}, "notes": ["The bands, and so the gap, were made self-consistent with spin–orbit coupling, with no atom moved.", "The crystal has an inversion, which with time reversal keeps every level twofold, so no band's spins are split.", "Coordinates of k are in the reciprocal axes of the conventional cell.", "The remaining notes are on the crystal's structure and ground state.", "Nearly all the compounds of Po from which the hull is built are copies of like elements' compounds, so a missing competing phase is likelier than usual.", "The ground state's two gaps alone don't show whether spin–orbit coupling has inverted the bands.", "Without spin–orbit coupling, the gap in r²SCAN+rVV10 of a compound of Pb, Bi or Po can be far wider than the real one, as it is in PbTe and Bi₂Te₃.", "With spin–orbit coupling a gap in r²SCAN+rVV10 is usually too narrow, unless the bands are inverted, so it needn't be nearer the real one than the gap without."], "caution": "Some of these results are doubtful; see the notes after them.", "values": {"r²SCAN_gap_without_the_coupling_eV": 1.27, "r²SCAN_gap_with_the_coupling_eV": 0.74, "valence_top_at": "Γ", "conduction_bottom_at": "near k = (0.5, 0.02, 0)", "valence_spin_splitting_meV": 0, "valence_spin_splitting_coefficient_α_eV_Å": 0, "conduction_spin_splitting_meV": 0, "conduction_spin_splitting_coefficient_α_eV_Å": 0}, "structure": {"origin_choice": 2, "cell": {"a": 4.35, "b": 6.254, "c": 8.656}, "sites": [["Y", "2a", 0.25, 0.25, 0.1328], ["Po", "2b", 0.25, 0.75, 0.1316], ["I", "2b", 0.25, 0.75, 0.6219]], "relaxed_in": "r²SCAN+rVV10", "starting_structure": "a guess, made by putting other elements into another crystal's structure, with its cell estimated from like compounds, by learned potentials and a fit to DFT's volumes"}, "ground_state": {"method": "r²SCAN+rVV10", "program": "dft", "energy_above_hull_meV_per_atom": 10, "magnetic_order": "none"}, "notes_on_the_results": {"notes": ["In so narrow a gap the coupling may have inverted the bands, which this calculation doesn't check.", "Without the coupling, neither edge is a threefold level that lies clear of the other bands, so no split-off energy is given."]}, "run_times": {"this_property": ["r²SCAN single point, 2 runs (6 atoms): 9 s (54 k-points) and 23 s (144 k-points) on 4 vCPUs (Intel Xeon).", "r²SCAN single point with band energies, 2 runs (6 atoms, 54 k-points): 12 s (bands at 26 k-points) and 21 s (bands at 79 k-points) on 4 vCPUs (Intel Xeon).", "r²SCAN+SOC single point with band energies (6 atoms, 54 k-points, with a search for the band edges over many further k-points): 3.3 min on 16 vCPUs (Intel Xeon).", "Together these used 57 vCPU-minutes."]}}